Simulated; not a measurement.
{"property": "capture of carriers at a defect's level", "host": "wurtzite AlN", "formula": "AlN", "space_group": "P6_3mc", "defect": "N on a site of Al", "symbol": "N_Al", "level": "(-2/-3)", "series": ["Capture at the levels of N_Al in wurtzite AlN", "Capture at the (-2/-3) level of N_Al in wurtzite AlN, alone and with a neighbouring defect", "Capture at the (-2/-3) level of defects on a site of Al in wurtzite AlN", "Capture at the (-2/-3) level of N on a cation's site, in several hosts"], "method": "Every value is calculated by DFT, and not measured, in our plane-wave PAW DFT code. Each is under its method's name: the screened hybrid HSE06; DD-r²SCAN, which is r²SCAN with a share of 1/ε∞ = 0.236 of unscreened exact exchange; the middle-range hybrid HISS; or plain r²SCAN, whose gap is too narrow. The cell has 160 sites, on r²SCAN's lattice, with one mean-value k-point and smooth cutoffs centred on 480 eV (HSE06 and HISS) and 510 eV (DD-r²SCAN and r²SCAN). Each charge's start came from a search of many sites, shapes and spins in r²SCAN and HSE06. HSE06 relaxed those starts. To find two states that a downhill path joins, one charge's structure is then given the other charge and relaxed. Each method relaxed both states at those spins, and followed each along the line through the minima, with closed shells kept unpolarised. Lower electronic states were searched for at both minima's structures, and not at the other points. The points take a looser SCF tolerance than the default, which moved a test's energy by under 0.2 meV. Where the carrier leaves its orbital on the defect, the difference of the two curves is extended as a straight line. Levels have Kumagai and Oba's correction (Phys. Rev. B 89, 195205), and count from that method's own band edges. The ions beyond the cell are added, as a second vibration that a point charge displaces, to the relaxation energies, Huang–Rhys factors, light, barriers and cross-sections. Cross-sections follow Alkauskas, Yan and Van de Walle (Phys. Rev. B 90, 075202), on each method's anharmonic curves. All take HSE06's electron–phonon coupling with the bands within 26 meV of the edge, uncorrected for the cell's charge, and a point charge's Sommerfeld factor at HSE06's harmonic mean mass. That analysis is by our own code. There is no spin–orbit coupling, dispersion term, vibrational entropy or narrowing of the gap by vibrations.", "lab_check": {"result": "This kind missed most of the marks that were set before it was compared with measurements. Only its levels passed. The figures are HSE06's, mostly for Si, Ge and GaN, and no gate oxide or silicon nitride was checked.", "levels": "Passed in HSE06 and DD-r²SCAN, and missed in the other two. 55 of 57 were found, and missed by 0.13 eV on average (10% of the gap), and by up to 0.67. DD-r²SCAN's missed by 0.13, HISS's by 0.18 and r²SCAN's by 0.28. Differences within a host missed by 0.14 eV, which is 90% of their mean size, though those over 0.2 eV had the right sign in 93% of pairs. The only three in oxides (Ga₂O₃ and ZnO) were all about 0.4 eV too shallow (34 to 71% of their depth). HSE06's gaps of GaN and AlN are 8% too narrow, and the other hybrids' 5 to 16% too wide. Oxides' gaps may be further off.", "relaxation_energies": "Missed. 20 were too large by 0.17 eV on average (53% of the measured mean), as an offset and not a factor, and the other hybrids' were larger still. In GaN about 0.07 eV of that comes from how the measured ones are defined. Changes within a host were good to 28%, and those over 0.1 eV had the right sign in 96% of pairs. Ten phonon energies were 37% too low, largely as they leave out the ions beyond the cell.", "light": "Missed. All 16 energies were too low, by 0.45 eV on average (17%; DD-r²SCAN's missed by 12% and HISS's by 11%) and by up to 1.3 in ZnO, though changes over 0.2 eV within a host all had the right sign. Ten widths in GaN were within 11% on average, but their order was unreliable.", "cross_sections": "Missed badly. 30 of 44 got a value. The 16 that release under three times their relaxation energy were off by a median factor of 10, and by up to 10⁵. The other 14 were off by a median factor of about 6,000, and by up to 10¹⁰ or more, nearly all too low, as were all 7 at attractive centres.", "barriers": "Missed. The cross-sections' own had a value for only 11, which missed by 0.02 eV on average, or as much as their size. Of the 16 classical barriers on the curves, 8 were under 0.1 eV, and the rest were 0.12 to 2.3 eV. So a high barrier or a small cross-section here doesn't show that the real capture is slow."}, "known_error": "A random sample, of 69 levels of 25 defects, was repeated in HSE06 in a cell about twice as large, at one k-point. In gaps over 2 eV the levels moved by 0.3% of the gap on average, the relaxation energies by 1.5% of their mean and the barriers by 5% of theirs. In narrower gaps those were 1.3%, 7% and 27%, the last mostly in a few cases. Cross-sections typically moved under twofold, but at worst by over 10⁵ (in Ge). By the later, fuller set of those repeats, about one in nine distances between the minima, and one in seven Huang–Rhys factors, moved by 10% or more. Searching 26 crossings in all coordinates changed their barriers by about 20% of their mean, and lowered 5 by over 0.1 eV. In a small cell, VASP's HSE06 repeated 172 sums of the two relaxation energies to 0.3% of their mean in the wider gaps, and to 0.5% in the narrower. In one more it ended in another electronic state, and was 55% higher. A barrier that rests on an extended curve is rough. Searching 47 defects again, with three times the random moves, found a state that was over 0.1 eV lower at 5 of their 154 stable charges (3%), all in oxides.", "definitions": "Q is the mass-weighted distance along the straight line from the higher charge's minimum (x = 0) to the lower's (x = 1). A charge's relaxation energy is its energy at the other's structure above its own minimum. Its phonon energy is from the cell's curvature along Q about that minimum, and its Huang–Rhys factor counts the phonons in its relaxation. A barrier on the curves is the least classical energy at which the two states meet, with the carrier at its band's edge. Tunnelling or a crossing off the line can make a real activation energy far lower, and a repulsive centre's field adds to it. Marcus's is (released − λ)²/4λ, for the mean relaxation energy λ, where the two are within twofold. A capture is inverted if it releases more than the final charge's relaxation energy. Light's energies are vertical ones, between the level and that band's edge. They're given where they lie in the gap and both charges keep the carrier on the defect, and don't show that it glows. A width is at half height, for a Gaussian. It takes one vibration along the line for all those in the cell, and so is narrower than they would give wherever soft and stiff ones both take part. A cross-section is for direct capture by many phonons alone, into one final structure, and is the coefficient over √(3kT/m), with the density-of-states mass. It leaves out capture through excited or hydrogen-like states, other vibrations, Auger capture and light, so a real one can be far larger. The carrier is taken to be in its band, though many oxides trap holes by themselves. A host's atom between the sites, with an empty site beside it, has sometimes just swung aside by about 1 Å, with its bonds whole. A small v is a vacancy.", "notes_with_values_in_HSE06_unless_they_name_another_method": ["Some of these results are doubtful; see the notes after them."], "band_gap_eV": {"HSE06": 5.59, "DD-r²SCAN": 6.65, "HISS": 6.62, "r²SCAN": 4.91}, "level_above_valence_band_eV": {"HSE06": 4.12, "DD-r²SCAN": 4.67, "HISS": 4.62, "r²SCAN": 3.56}, "distance_between_the_minima_u½Å": {"HSE06": 2.6, "DD-r²SCAN": 2.58, "HISS": 2.68, "r²SCAN": 2.53}, "longest_move_of_an_atom_Å": {"HSE06": 0.53, "DD-r²SCAN": 0.52, "HISS": 0.54, "r²SCAN": 0.53}, "part_of_each_relaxation_energy_from_ions_beyond_the_cell_eV": 0.2, "states": [{"charge": -2, "net_spin_μB": 2, "structure_in_HSE06": "One N lies between the sites, with 1 N at 1.33 Å. A 4-fold site of Al is empty, 1.01 Å from the N. Of the host's other atoms, these have drawn together: Al–N from 3.08 to 2.08 Å.", "relaxation_energy_eV": {"HSE06": 1.25, "DD-r²SCAN": 1.37, "HISS": 1.48, "r²SCAN": 1.07}, "phonon_energy_meV": {"HSE06": 33, "DD-r²SCAN": 34, "HISS": 35, "r²SCAN": 32}, "Huang_Rhys_factor": {"HSE06": 33.0, "DD-r²SCAN": 36.0, "HISS": 38.0, "r²SCAN": 29.0}}, {"charge": -3, "net_spin_μB": 1, "structure_in_HSE06": "One N lies between the sites, with 1 N at 1.39 Å and 2 Al at 1.87 to 1.98 Å. A 4-fold site of Al is empty, 1.41 Å from the N. Of the host's other atoms, these have drawn together: Al–N from 3.08 to 2.04 Å.", "relaxation_energy_eV": {"HSE06": 1.6, "DD-r²SCAN": 1.69, "HISS": 1.76, "r²SCAN": 1.52}, "phonon_energy_meV": {"HSE06": 69, "DD-r²SCAN": 70, "HISS": 71, "r²SCAN": 67}, "Huang_Rhys_factor": {"HSE06": 22.0, "DD-r²SCAN": 23.0, "HISS": 24.0, "r²SCAN": 21.0}}], "electron_capture": {"reaction": "N_Al(-2) + e⁻ → N_Al(-3)", "centre": "repulsive", "energy_released_eV": {"HSE06": 1.48, "DD-r²SCAN": 1.98, "HISS": 2.0, "r²SCAN": 1.34}, "barrier_on_the_curves_eV": {"HSE06": 0.0, "DD-r²SCAN": 0.03, "HISS": 0.02, "r²SCAN": 0.01}, "Marcus's_barrier_eV": {"HSE06": 0.0, "DD-r²SCAN": 0.03, "HISS": 0.02, "r²SCAN": 0.0}, "emitted_light_eV": {"DD-r²SCAN": 0.29, "HISS": 0.24}, "absorbed_light_that_frees_the_carrier_eV": {"HSE06": 2.72, "DD-r²SCAN": 3.35, "HISS": 3.48, "r²SCAN": 2.41}, "direct_multiphonon_cross_section_at_300_K_cm²": {"HSE06": 1.4e-18, "DD-r²SCAN": 7.3e-19, "HISS": 9.1e-19, "r²SCAN": 1.1e-18}, "its_range_among_the_hybrids_in_decades": 0.3, "in_HSE06": {"coupling_eV_per_u½Å": 0.038, "coupling_taken_at": "N_Al(-3)", "Sommerfeld_factor_at_300_K": 0.00012, "coefficient_at_300_K_cm³_per_s": 3e-11, "cross_section_cm²": {"150 K": 1e-19, "450 K": 4.3e-18}, "its_activation_energy_near_300_K_eV": 0.08}}, "hole_capture": {"reaction": "N_Al(-3) + h⁺ → N_Al(-2)", "centre": "attractive", "energy_released_eV": {"HSE06": 4.12, "DD-r²SCAN": 4.67, "HISS": 4.62, "r²SCAN": 3.56}, "barrier_on_the_curves_eV": {"HSE06": "not found, as too few points count", "DD-r²SCAN": "not found, as too few points count", "HISS": "not found, as too few points count", "r²SCAN": "not found, as too few points count"}, "Marcus's_barrier_eV": {"HSE06": 1.28, "DD-r²SCAN": 1.61, "HISS": 1.4, "r²SCAN": 0.99}, "emitted_light_eV": {"HSE06": 2.87, "DD-r²SCAN": 3.3, "HISS": 3.14, "r²SCAN": 2.5}, "its_width_at_0_K_eV": {"HSE06": 0.58, "DD-r²SCAN": 0.62, "HISS": 0.66, "r²SCAN": 0.53}, "absorbed_light_that_frees_the_carrier_eV": {"DD-r²SCAN": 6.36, "HISS": 6.38}, "no_cross_section": "The curves give none."}, "agreement_between_methods": {"the_level_lies": {"in the gap's upper half": "HSE06, DD-r²SCAN, HISS and r²SCAN"}, "the_electron's_capture_is": {"not inverted": "HSE06 and r²SCAN", "inverted": "DD-r²SCAN and HISS"}, "the_hole's_capture_is": {"inverted": "HSE06, DD-r²SCAN, HISS and r²SCAN"}, "range_of_λ_among_the_hybrids_as_percent_of_its_mean": 13}, "atoms_in_HSE06": {"orbital_that_takes_the_carrier": "By Löwdin's projections at x = 0.4 and one k-point, which can make like atoms differ, it has 58% on N1 (mostly p) and 16% on N2 (mostly p), and 1% on the half of the atoms that is furthest from the defect.", "bonds_and_near_distances_that_change_most_Å_from_-2_to_-3": ["Al3–N1 2.410 → 1.873", "Al2–N1 2.408 → 1.977", "Al2–N7 1.955 → 2.116", "Al1–N1 2.400 → 2.517", "Al3–N2 1.932 → 2.036", "N2–Al1 1.934 → 1.837"], "columns": "atom | place at x = 0, in Å from the defect's middle | move to x = 1, in Å | moments at x = 0 and 1, in μB | Bader charges likewise", "nearest_atoms": ["N1 | -0.43 -0.25 0.09 | -0.08 -0.49 0.19 | 1.20 0.57 | -0.33 -1.01", "N2 | -1.30 -0.75 -0.78 | -0.08 0.10 -0.03 | 0.33 0.21 | -1.49 -1.55", "N3 | 2.15 -0.76 -0.74 | 0.04 0.00 -0.02 | 0.05 0.02 | -2.38 -2.40", "N4 | 0.43 2.25 -0.74 | -0.01 -0.01 0.02 | 0.05 0.00 | -2.38 -2.41", "Al1 | -2.76 0.29 -0.07 | 0.00 0.03 -0.01 | 0.05 0.01 | 2.48 2.48", "Al2 | -1.08 -0.63 2.38 | 0.04 0.00 -0.20 | 0.04 0.02 | 2.49 2.50", "Al3 | -1.14 -2.54 -0.07 | 0.08 0.04 0.05 | 0.05 0.03 | 2.48 2.49", "N5 | 0.48 0.28 2.50 | 0.02 0.02 -0.01 | 0.01 0.01 | -2.44 -2.45", "N6 | -1.13 -2.46 1.80 | -0.02 -0.11 0.08 | 0.01 0.04 | -2.48 -2.46", "N7 | -1.21 -0.70 4.33 | 0.01 0.00 -0.04 | 0.00 0.00 | -2.48 -2.46"]}, "curves_in_HSE06": {"columns": "x | Q in u½Å | the cell's energy in eV above its own minimum, of N_Al(-2) | of N_Al(-3). Brackets mark a point that the curve leaves out, as one charge's electrons are changing their state there or before it, and a dash one that wasn't obtained.", "points": ["-1.23 | -3.20 | 2.582 | –", "-0.95 | -2.46 | 1.413 | –", "-0.68 | -1.76 | 0.640 | (2.506)", "-0.44 | -1.14 | 0.229 | 2.044", "0.00 | 0.00 | 0.000 | 1.400", "0.20 | 0.52 | 0.031 | 1.111", "0.40 | 1.04 | 0.118 | 0.783", "0.60 | 1.56 | 0.281 | 0.430", "0.80 | 2.08 | 0.570 | 0.130", "1.00 | 2.60 | 1.046 | 0.000", "1.22 | 3.17 | (1.809) | 0.214", "1.36 | 3.53 | (2.431) | 0.629", "1.51 | 3.93 | – | 1.430", "1.66 | 4.32 | – | 2.634"]}, "host_crystal": {"primitive_cell_Å": ["3.1071 0.0000 0.0000", "-1.5536 2.6908 0.0000", "0.0000 0.0000 4.9789"], "supercell_matrix": [[-4, 0, 0], [1, -2, 2], [2, 5, 0]], "nearest_image_Å": 12.4, "means_over_directions_in_r²SCAN": {"optical_permittivity": 4.24, "static_permittivity": 8.23, "mean_longitudinal_optical_phonon_meV": 113}, "masses_of_one_band_and_valley_in_HSE06": {"electron": {"density_of_states": 0.3, "harmonic_mean": 0.3}, "hole": {"density_of_states": 1.6, "harmonic_mean": 0.64}}}, "notes_on_the_results": {"notes_with_values_in_HSE06_unless_they_name_another_method": ["This N_Al(-3) lies 0.03 eV above the lowest that was found at that charge. The level between the two charges' lowest states is at 4.09 eV from the valence band's edge.", "When the lowest N_Al(-3) was given a hole, it relaxed to a state 0.14 eV above the lowest N_Al(-2).", "In r²SCAN the carrier moves to other atoms on the way to the valence band, and the curves follow it. Its first orbital might give a lower barrier."]}, "run_times": ["HSE06 relaxation and search for lower electronic states in our DFT code, 4 runs (160 atoms): 16 to 35 s each on one H200.", "HSE06 in our DFT code: both charges' relaxations, the points of both curves, and the searches for lower electronic states (160 atoms): 129 s on one H200.", "HSE06 relaxation of the perfect supercell, and band edges in the primitive cell, in our DFT code (160 atoms): 16 s on one H200.", "HSE06 electron–phonon couplings with the band edges in our DFT code (160 atoms): 87 s on one H200.", "DD-r²SCAN in our DFT code: both charges' relaxations, the points of both curves, and the searches for lower electronic states (160 atoms): 153 s on one H200.", "DD-r²SCAN relaxation of the perfect supercell, and band edges in the primitive cell, in our DFT code (160 atoms): 17 s on one H200.", "HISS in our DFT code: both charges' relaxations, the points of both curves, and the searches for lower electronic states (160 atoms): 156 s on one H200.", "HISS relaxation of the perfect supercell, and band edges in the primitive cell, in our DFT code (160 atoms): 34 s on one H200.", "r²SCAN in our DFT code: both charges' relaxations, the points of both curves, and the searches for lower electronic states (160 atoms): 568 s on 32 vCPUs (Intel Xeon).", "r²SCAN relaxation of the perfect supercell, and band edges in the primitive cell, in our DFT code (160 atoms): 12 s on one H200."]}